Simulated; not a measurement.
{"material": "amorphous Si₀.₆Ho₀.₄O₁.₈ on monolayer MoTe₂", "family": "amorphous insulators on monolayer channels", "design": {"channel": "MoTe2", "host": "Si", "guest": "Ho", "share": 0.4, "nitrogen": 0}, "what": "one periodic stack of amorphous Si₀.₆Ho₀.₄O₁.₈ and monolayer MoTe₂, with two interfaces", "formula": "Ho22Mo12H8O103Si33Te24", "method": "A stack is periodic, with one perfect trigonal prismatic sheet of 12 formula units between the two faces of a film of the insulator. The film was melted and quenched alone by the learned potential PET-MAD, with every mass set to 25 u, and four hydrogens on each face, which extra anions balance (two H₂O in an oxide). Restraints kept it within 21 Å, the anions apart, and each hydrogen on an anion near its face. That potential, with D3's dispersion, laid the sheet on the film and set the stack's height. Then r²SCAN+rVV10 relaxed its atoms for up to about eight steps at Γ, and r²SCAN at one other k-point lined up the sheet and the film's middle by the potentials at their atoms. The insulator's edges are medians over 6 cells of the glass alone, which PET-MAD quenched and r²SCAN relaxed. They are from PBE0 with 1/ε∞ of exact exchange, in one snapshot of PET-MAD's zero-point and 300 K vibrations. The sheet is cut from the 2H crystal, as r²SCAN+rVV10 relaxes that. Its edges are the free sheet's in HSE06, each moved as spin–orbit coupling moves r²SCAN's. The code is our DFT code, but for the crystal, the spin–orbit shifts and the glass's ε∞, which are VASP's.", "check_against_measurements": {"summary": "This method failed its check, against 20 barriers for holes by photoemission on MoS₂ and WS₂ of one or more layers. A change of insulator was 1.31 eV off (root mean square), where 0.5 was allowed and predicting no change gives 1.28. The values were 1.0 eV off, and the worst, one each of TiO₂ and ZnO, 2.5 eV. Three changes of channel on silica were 0.95 eV off, against 0.57. Six conduction edges by internal photoemission were from 0.4 eV too low to 1.4 eV too high. These figures are from before hydrogen was tethered to the anions in the melt. The channel's gap, which the barrier for electrons subtracts, is unchecked, as are the density, the permittivity and the bonds.", "properties": {}}, "known_limit": "Where our DFT code holds a lanthanide's 4f shell in the core, it uses pslibrary's PAW files with an added f projector. That projector was set by agreement with VASP, so a repeat in VASP isn't wholly independent.", "caveats": ["The barriers rest on the dipoles of the film's faces, which the potential and the assumed amount of hydrogen set, and the standard errors leave that out. The potential feels no long-range field, and nothing keeps a film unpolarised. So a stack's barriers are for the film's middle, between faces whose own can differ by 2 eV. An insulator that is grown on a sheet may meet it quite differently, and its screening of the sheet's gap isn't included.", "A stack has a gap if r²SCAN gives it over 0.3 eV at its one k-point. The others are averaged in, and the mean is unsound if they are the majority.", "The learned potential treated Ho as Y. DFT has Ho with its 4f shell in the core, so the edges leave out any 4f levels.", "By our own rule, a cell is partly crystallised if its cations' strongest Bragg peak is over half a perfect crystal's. Glassy ones have 0.15 to 0.4 of it, and some lie between.", "The hybrid's gaps of these glasses can miss those of real films by about 2 eV either way. Silica's is 9.9 eV against a measured 8.9 (Afanas'ev and Stesmans, 2000).", "The quick quench leaves defects in some films, such as molecules of water, or silicon with under four anions."], "against_photoemission": "This very pair wasn't compared. In the check's SiO₂ on multilayer MoTe₂, the insulator's conduction edge over the channel's valence edge is 0.28 eV below one group's measured value. This design may miss by another amount.", "this_stack": {"electron_barrier_ev": 1.862, "hole_barrier_ev": 4.479, "r2scan_gap_at_one_k_point_ev": 1.467}, "mean_of_all_stacks": {"electron_barrier_ev": 2.459, "hole_barrier_ev": 3.882, "percent_with_a_gap": 93.75}, "partly_crystallised": false, "strongest_bragg_peak_of_the_cations": 0.167, "closest_pair_across_without_hydrogen": {"atoms": "Te–O", "angstrom": 3.03}, "hydrogens_on_no_anion": 0, "oxygens_with_two_or_more_hydrogens": 0, "silicons_with_under_four_anions": 0, "quench_ps": 14.4, "structure_from_learned_potential": {"lattice_angstrom": [[12.271, 0.0, 0.0], [-6.135, 10.627, 0.0], [0.0, 0.0, 25.98]], "sites_fractional": [["Mo", 0.1624, 0.6873, 0.0635], ["Te", 0.8282, 0.3521, 0.9923], ["Te", 0.8299, 0.3536, 0.1305], ["Mo", 0.3292, 0.0207, 0.065], ["Te", 0.9958, 0.6859, 0.9938], ["Te", 0.9941, 0.6866, 0.1318], ["Mo", 0.1633, 0.1876, 0.0635], ["Te", 0.8321, 0.8559, 0.9919], ["Te", 0.8271, 0.8574, 0.1262], ["Mo", 0.33, 0.5211, 0.0625], ["Te", 0.0009, 0.189, 0.9918], ["Te", 0.9949, 0.1883, 0.1303], ["Mo", 0.4976, 0.8548, 0.0626], ["Te", 0.1641, 0.5223, 0.9931], ["Te", 0.1619, 0.5191, 0.1313], ["Mo", 0.4969, 0.3546, 0.0628], ["Te", 0.1639, 0.0207, 0.9957], ["Te", 0.1601, 0.0194, 0.1336], ["Mo", 0.6611, 0.6863, 0.06], ["Te", 0.3291, 0.3527, 0.9939], ["Te", 0.3304, 0.3549, 0.1324], ["Mo", 0.8299, 0.0252, 0.0596], ["Te", 0.4936, 0.6876, 0.9925], ["Te", 0.4983, 0.6878, 0.131], ["Mo", 0.6618, 0.186, 0.0618], ["Te", 0.3297, 0.8551, 0.9951], ["Te", 0.3304, 0.853, 0.1332], ["Mo", 0.8287, 0.5201, 0.0618], ["Te", 0.4928, 0.1851, 0.9941], ["Te", 0.4982, 0.1888, 0.1325], ["Mo", 0.9969, 0.8536, 0.0626], ["Te", 0.662, 0.5188, 0.9915], ["Te", 0.6646, 0.5239, 0.1308], ["Mo", 0.9968, 0.3541, 0.0609], ["Te", 0.6607, 0.0204, 0.9914], ["Te", 0.6655, 0.0219, 0.131], ["O", 0.5243, 0.929, 0.8575], ["O", 0.502, 0.4795, 0.714], ["Ho", 0.8076, 0.0213, 0.726], ["O", 0.5853, 0.2077, 0.6175], ["O", 0.8818, 0.1752, 0.7851], ["Si", 0.1708, 0.1381, 0.394], ["O", 0.6073, 0.3651, 0.8103], ["Ho", 0.6463, 0.4532, 0.323], ["O", 0.243, 0.3452, 0.4577], ["O", 0.7962, 0.2003, 0.4624], ["O", 0.9424, 0.0437, 0.537], ["O", 0.1173, 0.1221, 0.6155], ["O", 0.755, 0.4283, 0.6657], ["Ho", 0.4225, 0.0876, 0.5423], ["Ho", 0.6842, 0.5702, 0.8327], ["Si", 0.6468, 0.806, 0.4091], ["Si", 0.5187, 0.1338, 0.3124], ["O", 0.5738, 0.6355, 0.5589], ["Si", 0.5105, 0.0514, 0.8524], ["O", 0.5072, 0.5651, 0.8076], ["O", 0.2878, 0.4235, 0.7536], ["Si", 0.3514, 0.3005, 0.4614], ["O", 0.9555, 0.6694, 0.6691], ["O", 0.2797, 0.7377, 0.3031], ["O", 0.63, 0.706, 0.8802], ["O", 0.6179, 0.109, 0.5332], ["Ho", 0.9659, 0.3931, 0.3393], ["O", 0.4029, 0.9764, 0.6692], ["O", 0.363, 0.0119, 0.8634], ["Ho", 0.6779, 0.0713, 0.3964], ["O", 0.8266, 0.4526, 0.3431], ["O", 0.6553, 0.9015, 0.4549], ["Si", 0.2188, 0.4242, 0.5012], ["O", 0.3206, 0.2201, 0.4083], ["O", 0.5282, 0.1156, 0.7923], ["Si", 0.8144, 0.8866, 0.2475], ["Ho", 0.5365, 0.8818, 0.5209], ["O", 0.1662, 0.9421, 0.8007], ["O", 0.2195, 0.9371, 0.5015], ["O", 0.9042, 0.418, 0.7857], ["O", 0.4902, 0.4175, 0.2644], ["O", 0.2126, 0.1953, 0.2751], ["O", 0.7415, 0.6576, 0.3152], ["O", 0.743, 0.6226, 0.6252], ["O", 0.165, 0.4704, 0.3092], ["Si", 0.4394, 0.4172, 0.6595], ["Ho", 0.2088, 0.2183, 0.757], ["O", 0.6964, 0.9569, 0.5752], ["O", 0.9599, 0.7713, 0.3617], ["Si", 0.2406, 0.1278, 0.646], ["Ho", 0.8913, 0.5916, 0.4053], ["O", 0.4227, 0.9443, 0.4749], ["Si", 0.0937, 0.6753, 0.6793], ["O", 0.3932, 0.8979, 0.577], ["O", 0.1936, 0.9507, 0.269], ["O", 0.0258, 0.2786, 0.6202], ["O", 0.4699, 0.6769, 0.7365], ["O", 0.1556, 0.7867, 0.7212], ["O", 0.4021, 0.6162, 0.3022], ["O", 0.8301, 0.4994, 0.8624], ["Ho", 0.9941, 0.2221, 0.4366], ["O", 0.2624, 0.9131, 0.3981], ["O", 0.324, 0.4539, 0.5438], ["Si", 0.8234, 0.511, 0.5256], ["O", 0.3841, 0.7566, 0.6606], ["Si", 0.8297, 0.9585, 0.5754], ["Si", 0.7155, 0.664, 0.5693], ["O", 0.8062, 0.8158, 0.5683], ["Si", 0.2753, 0.6116, 0.325], ["Ho", 0.9926, 0.13, 0.2973], ["O", 0.5821, 0.1642, 0.369], ["O", 0.6048, 0.866, 0.3618], ["O", 0.2176, 0.548, 0.4821], ["O", 0.0558, 0.4218, 0.4181], ["Si", 0.2754, 0.8823, 0.456], ["Ho", 0.993, 0.7982, 0.7606], ["Si", 0.4328, 0.5306, 0.7537], ["Si", 0.2417, 0.0849, 0.2947], ["O", 0.1233, 0.229, 0.3676], ["Si", 0.4718, 0.8025, 0.7124], ["O", 0.9346, 0.5695, 0.4847], ["O", 0.9254, 0.2425, 0.8799], ["O", 0.2004, 0.0912, 0.8818], ["Si", 0.4271, 0.5793, 0.5744], ["O", 0.8739, 0.1725, 0.3663], ["Si", 0.5557, 0.526, 0.4163], ["Ho", 0.1592, 0.8189, 0.333], ["O", 0.7118, 0.8766, 0.7906], ["O", 0.0757, 0.3151, 0.5197], ["O", 0.288, 0.0808, 0.5979], ["Ho", 0.5092, 0.83, 0.2869], ["Si", 0.1617, 0.5817, 0.4236], ["O", 0.1553, 0.0384, 0.3497], ["O", 0.8809, 0.0192, 0.6355], ["Si", 0.52, 0.2466, 0.7759], ["Si", 0.8469, 0.899, 0.8134], ["O", 0.2034, 0.051, 0.6986], ["O", 0.0862, 0.0857, 0.4459], ["O", 0.6146, 0.2641, 0.2763], ["O", 0.6894, 0.5332, 0.4079], ["Ho", 0.9584, 0.3399, 0.7202], ["O", 0.6712, 0.8557, 0.2469], ["O", 0.558, 0.2588, 0.714], ["O", 0.0797, 0.4901, 0.5746], ["O", 0.8711, 0.9081, 0.3094], ["O", 0.1389, 0.8453, 0.892], ["O", 0.8925, 0.0139, 0.8546], ["Si", 0.3417, 0.8512, 0.6355], ["O", 0.0771, 0.6159, 0.3806], ["Ho", 0.6454, 0.0721, 0.6346], ["O", 0.6111, 0.9136, 0.6922], ["O", 0.4797, 0.4579, 0.3639], ["Ho", 0.1308, 0.0533, 0.5265], ["Si", 0.8385, 0.7844, 0.3456], ["O", 0.4214, 0.8483, 0.7599], ["O", 0.797, 0.1797, 0.6844], ["Si", 0.903, 0.5417, 0.8074], ["O", 0.8336, 0.596, 0.7709], ["Ho", 0.3266, 0.9753, 0.7461], ["O", 0.516, 0.0105, 0.2905], ["O", 0.6139, 0.1649, 0.8863], ["O", 0.3121, 0.2779, 0.6658], ["O", 0.7316, 0.3586, 0.5143], ["Si", 0.2176, 0.9787, 0.859], ["O", 0.8331, 0.7701, 0.2268], ["O", 0.0341, 0.1823, 0.7041], ["O", 0.33, 0.2075, 0.5088], ["O", 0.0996, 0.2064, 0.8238], ["O", 0.9151, 0.0236, 0.2269], ["O", 0.3921, 0.1469, 0.3087], ["O", 0.9372, 0.2682, 0.2702], ["O", 0.0446, 0.6675, 0.8145], ["Si", 0.0057, 0.3424, 0.5694], ["Si", 0.0163, 0.1521, 0.6436], ["O", 0.8834, 0.5384, 0.5835], ["O", 0.7444, 0.5875, 0.5252], ["Ho", 0.7919, 0.2974, 0.8562], ["Ho", 0.1981, 0.6692, 0.5455], ["Ho", 0.5307, 0.7728, 0.8251], ["O", 0.3952, 0.6879, 0.5585], ["O", 0.7821, 0.8157, 0.3974], ["O", 0.2022, 0.7246, 0.4626], ["O", 0.413, 0.5203, 0.6315], ["O", 0.4843, 0.4288, 0.464], ["Si", 0.7485, 0.2333, 0.5154], ["Si", 0.9555, 0.165, 0.8377], ["Ho", 0.3302, 0.404, 0.3083], ["O", 0.9305, 0.9443, 0.7593], ["O", 0.1866, 0.7496, 0.6266], ["Si", 0.6077, 0.3167, 0.6576], ["O", 0.0642, 0.5359, 0.6902], ["O", 0.3694, 0.1897, 0.7756], ["O", 0.855, 0.2653, 0.5603], ["O", 0.2864, 0.6178, 0.3885], ["O", 0.8555, 0.7778, 0.8304], ["O", 0.5566, 0.6585, 0.426], ["Si", 0.8331, 0.5636, 0.6376], ["O", 0.5355, 0.3844, 0.6304], ["H", 0.6919, 0.2665, 0.2671], ["H", 0.9619, 0.2997, 0.2357], ["H", 0.7922, 0.7021, 0.2521], ["H", 0.4743, 0.357, 0.2376], ["H", 0.0684, 0.7084, 0.8481], ["H", 0.1556, 0.1268, 0.8629], ["H", 0.1939, 0.831, 0.914], ["H", 0.694, 0.7646, 0.9033]]}, "structure_after_r2scan": {"lattice_angstrom": [[12.271, 0.0, 0.0], [-6.135, 10.627, 0.0], [0.0, 0.0, 25.98]], "sites_fractional": [["Mo", 0.0975, 0.6643, 0.0627], ["Te", 0.7794, 0.3446, 0.9978], ["Te", 0.7804, 0.3464, 0.1245], ["Mo", 0.2794, 0.03, 0.0644], ["Te", 0.9469, 0.6823, 0.9905], ["Te", 0.9458, 0.6776, 0.1349], ["Mo", 0.0981, 0.1655, 0.0653], ["Te", 0.7816, 0.8504, 0.0003], ["Te", 0.7779, 0.8509, 0.1234], ["Mo", 0.2806, 0.5302, 0.0632], ["Te", 0.9505, 0.18, 0.9907], ["Te", 0.9469, 0.1858, 0.1348], ["Mo", 0.4648, 0.848, 0.0637], ["Te", 0.1159, 0.5162, 0.9896], ["Te", 0.1123, 0.5131, 0.1346], ["Mo", 0.4625, 0.3475, 0.0632], ["Te", 0.1112, 0.0138, 0.9931], ["Te", 0.1121, 0.0125, 0.1373], ["Mo", 0.5977, 0.6652, 0.0621], ["Te", 0.279, 0.3461, 0.0006], ["Te", 0.2816, 0.349, 0.1274], ["Mo", 0.7802, 0.0343, 0.0627], ["Te", 0.4466, 0.6814, 0.9906], ["Te", 0.4479, 0.6805, 0.1355], ["Mo", 0.5962, 0.164, 0.0622], ["Te", 0.2823, 0.8486, 0.0023], ["Te", 0.2801, 0.8464, 0.127], ["Mo", 0.7804, 0.5279, 0.0615], ["Te", 0.4433, 0.1793, 0.9908], ["Te", 0.4474, 0.1814, 0.1357], ["Mo", 0.9612, 0.8463, 0.0642], ["Te", 0.6126, 0.5129, 0.9899], ["Te", 0.6168, 0.5159, 0.1342], ["Mo", 0.9637, 0.349, 0.0609], ["Te", 0.6132, 0.0135, 0.9901], ["Te", 0.6137, 0.0163, 0.1357], ["O", 0.5392, 0.9333, 0.8542], ["O", 0.5155, 0.4842, 0.7127], ["Ho", 0.8149, 0.0189, 0.7224], ["O", 0.5882, 0.2034, 0.6161], ["O", 0.8895, 0.1717, 0.7786], ["Si", 0.182, 0.1407, 0.3963], ["O", 0.6161, 0.3663, 0.8095], ["Ho", 0.6637, 0.4567, 0.3234], ["O", 0.2597, 0.3505, 0.4575], ["O", 0.8042, 0.1961, 0.4611], ["O", 0.9538, 0.0457, 0.5368], ["O", 0.1294, 0.1251, 0.6144], ["O", 0.7648, 0.4251, 0.6618], ["Ho", 0.4324, 0.0876, 0.5431], ["Ho", 0.6926, 0.5751, 0.8328], ["Si", 0.6662, 0.807, 0.4114], ["Si", 0.5387, 0.143, 0.3229], ["O", 0.584, 0.6353, 0.557], ["Si", 0.5169, 0.0499, 0.8477], ["O", 0.5185, 0.5673, 0.8062], ["O", 0.2998, 0.4206, 0.7525], ["Si", 0.3652, 0.3027, 0.4625], ["O", 0.9628, 0.6673, 0.6666], ["O", 0.2998, 0.7438, 0.3059], ["O", 0.6382, 0.7108, 0.8787], ["O", 0.6275, 0.1075, 0.5329], ["Ho", 0.9844, 0.3964, 0.3392], ["O", 0.4068, 0.9767, 0.6709], ["O", 0.363, 0.9962, 0.8501], ["Ho", 0.6895, 0.0726, 0.3922], ["O", 0.8462, 0.4584, 0.3407], ["O", 0.6694, 0.9011, 0.4565], ["Si", 0.23, 0.4249, 0.5009], ["O", 0.3324, 0.2215, 0.4095], ["O", 0.5421, 0.1191, 0.7885], ["Si", 0.8311, 0.8945, 0.2476], ["Ho", 0.5492, 0.8868, 0.5205], ["O", 0.1621, 0.9416, 0.7982], ["O", 0.2282, 0.9383, 0.5023], ["O", 0.8982, 0.4113, 0.7868], ["O", 0.5065, 0.4205, 0.2668], ["O", 0.2327, 0.2002, 0.28], ["O", 0.7602, 0.6603, 0.3159], ["O", 0.7531, 0.6216, 0.6225], ["O", 0.1854, 0.476, 0.312], ["Si", 0.4508, 0.4192, 0.6587], ["Ho", 0.2151, 0.2163, 0.7567], ["O", 0.7071, 0.9592, 0.5752], ["O", 0.9786, 0.7749, 0.3614], ["Si", 0.2511, 0.1289, 0.6459], ["Ho", 0.9064, 0.5935, 0.4025], ["O", 0.4302, 0.9426, 0.4768], ["Si", 0.1005, 0.6738, 0.6789], ["O", 0.4058, 0.9016, 0.5787], ["O", 0.2114, 0.9548, 0.2724], ["O", 0.0343, 0.2776, 0.6183], ["O", 0.4762, 0.6773, 0.7364], ["O", 0.1602, 0.7866, 0.7205], ["O", 0.4227, 0.6229, 0.3061], ["O", 0.8337, 0.5075, 0.8618], ["Ho", 0.0014, 0.2214, 0.4369], ["O", 0.2733, 0.9109, 0.399], ["O", 0.3338, 0.4556, 0.5441], ["Si", 0.8312, 0.5087, 0.5224], ["O", 0.3889, 0.7566, 0.661], ["Si", 0.84, 0.9596, 0.5746], ["Si", 0.7262, 0.6644, 0.5668], ["O", 0.8153, 0.8164, 0.5667], ["Si", 0.2945, 0.6172, 0.328], ["Ho", 0.0112, 0.1339, 0.2989], ["O", 0.6047, 0.188, 0.3784], ["O", 0.6243, 0.8647, 0.3636], ["O", 0.228, 0.549, 0.4829], ["O", 0.0684, 0.4218, 0.4185], ["Si", 0.2837, 0.8818, 0.4575], ["Ho", 0.9953, 0.7958, 0.7582], ["Si", 0.443, 0.5312, 0.7527], ["Si", 0.2586, 0.0876, 0.2992], ["O", 0.1323, 0.2299, 0.3703], ["Si", 0.4784, 0.8033, 0.7123], ["O", 0.941, 0.5634, 0.4809], ["O", 0.9183, 0.2429, 0.873], ["O", 0.2245, 0.0994, 0.8786], ["Si", 0.4389, 0.5815, 0.5739], ["O", 0.8865, 0.1751, 0.3659], ["Si", 0.5723, 0.5252, 0.4173], ["Ho", 0.1744, 0.8188, 0.3334], ["O", 0.7176, 0.8768, 0.7873], ["O", 0.0865, 0.3154, 0.5184], ["O", 0.2971, 0.08, 0.5978], ["Ho", 0.5288, 0.8337, 0.2912], ["Si", 0.1734, 0.5826, 0.4249], ["O", 0.1663, 0.04, 0.3525], ["O", 0.8924, 0.018, 0.635], ["Si", 0.5297, 0.2483, 0.7741], ["Si", 0.8526, 0.8998, 0.8105], ["O", 0.2109, 0.0525, 0.6985], ["O", 0.0987, 0.0903, 0.4485], ["O", 0.6264, 0.2625, 0.2811], ["O", 0.7043, 0.5299, 0.4072], ["Ho", 0.9546, 0.3352, 0.721], ["O", 0.6886, 0.8656, 0.2502], ["O", 0.5687, 0.2639, 0.7124], ["O", 0.0916, 0.4912, 0.5738], ["O", 0.8882, 0.9122, 0.31], ["O", 0.1409, 0.8474, 0.8897], ["O", 0.8991, 0.0165, 0.8506], ["Si", 0.3482, 0.8531, 0.6364], ["O", 0.092, 0.6165, 0.3805], ["Ho", 0.6487, 0.068, 0.6333], ["O", 0.6168, 0.9135, 0.6908], ["O", 0.4949, 0.4587, 0.3648], ["Ho", 0.1431, 0.0558, 0.5276], ["Si", 0.8569, 0.7885, 0.3458], ["O", 0.4272, 0.8496, 0.7593], ["O", 0.8023, 0.1771, 0.6811], ["Si", 0.9037, 0.5402, 0.8059], ["O", 0.8367, 0.5956, 0.7687], ["Ho", 0.3305, 0.9739, 0.7478], ["O", 0.5529, 0.0209, 0.3106], ["O", 0.6052, 0.1642, 0.8848], ["O", 0.3244, 0.2795, 0.6652], ["O", 0.7376, 0.3557, 0.5124], ["Si", 0.2218, 0.9764, 0.8552], ["O", 0.847, 0.7784, 0.2252], ["O", 0.0446, 0.1833, 0.7028], ["O", 0.3412, 0.2087, 0.5099], ["O", 0.1042, 0.212, 0.8215], ["O", 0.9338, 0.0321, 0.2285], ["O", 0.4068, 0.1431, 0.316], ["O", 0.9637, 0.2744, 0.2718], ["O", 0.0465, 0.6651, 0.8121], ["Si", 0.0161, 0.3433, 0.568], ["Si", 0.0267, 0.1531, 0.6425], ["O", 0.8929, 0.5376, 0.5801], ["O", 0.7554, 0.5887, 0.5224], ["Ho", 0.7859, 0.3056, 0.862], ["Ho", 0.2145, 0.6703, 0.5465], ["Ho", 0.5403, 0.7738, 0.824], ["O", 0.4077, 0.691, 0.558], ["O", 0.8018, 0.8173, 0.3988], ["O", 0.2095, 0.7241, 0.4647], ["O", 0.4248, 0.5232, 0.6311], ["O", 0.5005, 0.4284, 0.4648], ["Si", 0.7571, 0.2317, 0.5136], ["Si", 0.958, 0.1673, 0.8334], ["Ho", 0.3491, 0.4102, 0.3094], ["O", 0.9346, 0.9413, 0.7558], ["O", 0.1941, 0.7488, 0.6261], ["Si", 0.6157, 0.3162, 0.6552], ["O", 0.0681, 0.5338, 0.6913], ["O", 0.3785, 0.1888, 0.7738], ["O", 0.8662, 0.2681, 0.5577], ["O", 0.302, 0.6228, 0.3915], ["O", 0.8604, 0.7782, 0.8276], ["O", 0.5767, 0.6589, 0.4276], ["Si", 0.8424, 0.5614, 0.6344], ["O", 0.5459, 0.3865, 0.6285], ["H", 0.7005, 0.2627, 0.2687], ["H", 0.9778, 0.2964, 0.2358], ["H", 0.8067, 0.7083, 0.2495], ["H", 0.4953, 0.3739, 0.2355], ["H", 0.0722, 0.7054, 0.8458], ["H", 0.1698, 0.13, 0.8653], ["H", 0.1894, 0.8383, 0.9172], ["H", 0.697, 0.7674, 0.9041]]}, "definitions": "The barrier for holes is the channel's valence edge less the insulator's, and that for electrons is the insulator's conduction edge less the channel's. By our own rule, the glass's valence edge passes over one filled level for every 20 anions, which in oxides usually puts it 0.2 to 0.7 eV under the highest, and with nitrogen can put it further. Its conduction edge passes over up to as many empty levels that are spread over fewer than ten atoms.", "run_times": ["r²SCAN and HSE06 on the channel in our DFT code, 2 runs (3 to 12 atoms): 17 to 235 s each on 16 vCPUs (AMD EPYC, Intel Xeon).", "melt, quench and vibrations of the glass with PET-MAD, 6 runs (112 atoms): 2,403 to 2,603 s each on 4 vCPUs (AMD EPYC).", "r²SCAN relaxation of the glass in our DFT code, 6 runs (112 atoms): 119 to 552 s each on 16 vCPUs (AMD EPYC, Intel Xeon).", "levels of the glass in our DFT code, once with HSE06 and twice with dielectric-dependent PBE0, 6 runs (112 atoms): 223 to 451 s each on 16 vCPUs (AMD EPYC, Intel Xeon).", "melt and quench of the film with PET-MAD, 16 runs (166 atoms): 2,408 to 3,387 s each on 4 vCPUs (AMD EPYC).", "relaxation of the sheet on the film with PET-MAD and D3, 16 runs (202 atoms): 438 to 1,472 s each on 4 vCPUs (AMD EPYC).", "r²SCAN+rVV10 relaxation of the stack in our DFT code, 16 runs (202 atoms): 120 to 511 s each on 16 vCPUs (AMD EPYC, Intel Xeon)."]}